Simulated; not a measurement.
{"material": "amorphous Ge₃₅Sb₆Te₅₉", "family": "selector and phase-change alloys", "design": {"base": "Te", "second": "Sb", "second_percent": 6, "third": "Ge", "third_percent": 35, "fourth": null, "fourth_percent": 0}, "nominal_atomic_percent": {"Ge": 35.0, "Sb": 6.0, "Te": 59.0}, "method": "One cell of this glass, which learned potentials quenched from the melt and DFT then relaxed. One cell's values scatter about the glass's. The melts were cooled under a load, which was chosen to bring six trial glasses near their measured densities. So fast a quench leaves more disorder than a real glass has, and the composition may really crystallise or unmix. VASP then calculated the cells in r²SCAN+rVV10 at one k-point, without spin. A cell counts as relaxed if no force is over 0.15 eV/Å. A learned potential proposes how the ions follow a strain or a field, and directions in which it slides are pinned. That can leave one cell's modulus a fifth too high. The moduli are Voigt's averages, an upper bound. Neighbours are counted within 0.4 Å of the sum of their covalent radii but not across four-membered rings, and their means are over the atoms. The mean bond length averages each kind of bond's median. The formation energy is from the elements' crystals and molecules, whose runs had their own cutoff and k-meshes, with no correction. The electrons' responses are plain r²SCAN's. The spectrum is of independent electrons on a finer mesh, with the empty bands raised by HSE06's shift. Tauc's line is fitted where α is 100,000 to 400,000 per cm. The index is at 1550 nm, from that spectrum alone. The index leaves out the defects' absorption, below the Tauc gap or under 0.25 eV in r²SCAN. A nearly gapless cell's index can be a fifth from the others'.", "check_against_measurements": {"summary": "Against measurements on chalcogenide films and glasses, this method's mean error, and its root-mean-square error in a change, were: density 3% low and 4% (32 cases, and 1 with no value); Young's modulus 14% low and 20% (32 cases); index 7% high and 11% (18 cases); dielectric constant κ 4% high and 24% (8 cases, and 2 with no value); Tauc gap 22% low and 29% (27 cases). Over amorphous materials of all sorts, they were 1% high and 2% for 50 bond lengths, and 1% high and 13% for 53 coordination numbers. Between like materials the Tauc gap did no better than predicting no change. There were too few cases to judge dielectric constant κ. No formation energy or thermal conductivity was compared.", "properties": {"density": {"bar": "met", "least_change_taken_as_resolved": "10%"}, "Young's modulus": {"bar": "missed, with an error in a change of 20%, against a bar of 13% and 44% for predicting no change", "least_change_taken_as_resolved": "22%"}, "refractive index": {"bar": "missed, with an error in a change of 11%, against a bar of 3.5% and 22% for predicting no change", "least_change_taken_as_resolved": "13%"}, "mean bond length": {"bar": "missed, with an error in a change of 2.7% among films, against a bar of 2% and 22% for predicting no change", "least_change_taken_as_resolved": "4%"}, "mean coordination number": {"bar": "missed, with an error in a change of 13% (15% among films), against a bar of 10% and 69% for predicting no change", "least_change_taken_as_resolved": "17%"}}, "failed": {"Tauc gap, between like materials": "an error in a change of 29%, against a bar of 9% and 24% for predicting no change"}}, "atoms_in_the_cell": {"Ge": 35, "Sb": 6, "Te": 59}, "density_g_per_cm3": 5.637, "youngs_modulus_gpa": 26.422, "mean_coordination": 2.78, "mean_bond_length_angstrom": 2.758, "formation_energy_ev_per_atom": 0.054, "refractive_index": 5.026, "tauc_gap_ev": 0.263, "bulk_modulus_gpa": 20.732, "shear_modulus_gpa": 10.26, "hse06_gap_between_levels_at_gamma_ev": 0.599, "failures": ["It gave no response to a field. Its ε∞ was very uneven or far too large, as a level in the gap can make it, and is left out."], "structure_from_the_learned_potential": {"cubic_cell_side_angstrom": 14.646, "positions_angstrom": {"Ge": [[8.756, 9.121, 0.286], [5.004, 1.95, 8.488], [10.471, 12.379, 13.978], [1.441, 5.863, 3.346], [5.329, 9.546, 2.508], [6.056, 4.776, 8.535], [4.996, 10.755, 4.833], [10.543, 3.287, 7.139], [5.675, 9.309, 13.151], [8.645, 9.324, 6.073], [6.251, 5.278, 4.11], [7.222, 5.295, 0.969], [12.854, 7.836, 1.821], [7.562, 9.366, 11.318], [12.704, 7.322, 12.436], [3.965, 14.108, 5.742], [6.348, 11.576, 14.145], [3.311, 3.739, 10.96], [11.572, 14.324, 7.553], [14.031, 11.395, 10.512], [14.578, 9.196, 9.297], [10.123, 1.567, 0.429], [2.318, 13.728, 2.654], [11.364, 11.472, 6.881], [7.222, 11.977, 8.371], [0.666, 8.892, 5.576], [3.317, 10.741, 7.852], [10.087, 5.95, 10.315], [3.679, 3.098, 4.933], [6.816, 1.06, 0.619], [9.305, 6.928, 6.823], [11.758, 4.288, 2.21], [14.388, 4.395, 10.273], [1.773, 9.25, 1.749], [6.96, 3.494, 12.249]], "Sb": [[14.55, 1.701, 2.263], [0.387, 12.507, 14.277], [11.118, 1.912, 10.764], [1.787, 7.829, 14.066], [1.153, 0.402, 8.53], [11.298, 0.577, 4.037]], "Te": [[8.325, 11.953, 12.382], [8.952, 3.112, 9.41], [5.974, 1.847, 4.918], [5.426, 3.33, 14.506], [5.267, 9.022, 6.774], [5.294, 7.525, 0.381], [7.764, 14.431, 9.156], [2.97, 7.98, 3.728], [9.129, 3.161, 2.222], [2.516, 11.679, 5.277], [10.359, 13.709, 9.911], [6.621, 12.593, 5.87], [14.045, 9.348, 13.721], [14.443, 6.16, 5.432], [1.745, 0.424, 0.237], [11.492, 5.892, 7.937], [9.19, 7.314, 2.271], [0.246, 7.045, 10.815], [4.937, 1.696, 11.21], [9.33, 10.425, 8.584], [9.475, 0.537, 6.17], [8.58, 4.806, 5.442], [5.09, 13.866, 14.141], [1.723, 12.368, 11.682], [1.268, 3.934, 12.516], [9.645, 13.833, 1.364], [6.973, 7.938, 4.055], [4.383, 5.401, 6.191], [3.229, 9.492, 12.202], [12.861, 9.167, 7.259], [7.484, 11.087, 1.817], [2.524, 3.242, 8.53], [12.651, 2.345, 0.183], [4.8, 5.836, 10.705], [14.177, 9.88, 2.952], [1.785, 1.333, 5.321], [8.819, 1.426, 12.807], [8.532, 5.783, 13.216], [14.104, 13.544, 2.606], [12.16, 4.522, 11.794], [7.627, 6.969, 8.878], [12.737, 2.935, 4.505], [10.928, 8.572, 11.059], [0.25, 12.307, 8.128], [11.926, 6.702, 4.131], [5.594, 10.928, 10.128], [3.086, 3.977, 2.548], [12.503, 13.552, 12.831], [2.106, 8.34, 8.054], [0.85, 0.42, 11.345], [14.573, 5.803, 1.246], [11.148, 10.272, 0.605], [10.475, 10.554, 4.571], [5.356, 0.159, 2.753], [3.874, 14.041, 8.465], [12.858, 1.979, 8.321], [13.246, 13.58, 5.433], [3.048, 11.451, 1.136], [10.936, 6.365, 14.639]]}}, "structure_relaxed_by_dft": {"cubic_cell_side_angstrom": 14.708, "positions_angstrom": {"Ge": [[9.079, 9.171, 0.323], [4.964, 2.003, 8.465], [10.779, 12.356, 13.97], [1.398, 5.843, 3.353], [5.268, 9.743, 2.525], [5.945, 4.77, 8.584], [4.787, 10.982, 4.825], [10.647, 3.373, 7.159], [5.661, 9.2, 13.138], [9.14, 9.008, 5.935], [6.312, 5.548, 4.131], [7.141, 5.341, 0.82], [12.906, 8.036, 1.643], [7.434, 9.208, 11.194], [12.733, 7.535, 12.497], [3.919, 14.244, 5.924], [6.499, 11.49, 14.06], [3.329, 3.876, 10.96], [11.6, 0.04, 7.553], [14.022, 11.477, 11.154], [14.431, 9.37, 9.34], [10.249, 1.632, 0.327], [2.329, 13.688, 2.9], [11.485, 11.464, 6.972], [7.145, 11.881, 8.276], [0.665, 8.767, 5.684], [3.3, 10.731, 8.119], [10.137, 5.976, 10.33], [3.774, 3.087, 4.784], [6.876, 0.855, 0.558], [9.392, 6.652, 6.838], [11.842, 4.368, 2.281], [14.511, 4.397, 10.461], [1.812, 9.268, 1.825], [7.021, 3.489, 12.349]], "Sb": [[14.682, 1.563, 2.147], [0.578, 12.727, 14.5], [11.114, 2.005, 10.889], [1.767, 7.788, 14.218], [1.066, 0.43, 8.678], [11.272, 0.671, 4.003]], "Te": [[8.629, 11.566, 12.426], [8.999, 3.097, 9.406], [6.115, 1.947, 4.619], [5.451, 3.231, 14.543], [4.978, 9.138, 6.702], [5.236, 7.492, 0.375], [7.972, 14.199, 9.261], [3.024, 7.897, 3.74], [9.236, 3.087, 2.208], [2.344, 12.007, 5.433], [10.611, 13.536, 9.703], [6.576, 12.697, 5.834], [14.106, 9.41, 13.904], [14.44, 6.097, 5.432], [1.962, 0.497, 0.298], [11.634, 5.85, 7.991], [9.241, 7.298, 2.33], [0.178, 7.118, 10.825], [5.002, 1.831, 11.205], [9.167, 10.154, 8.343], [9.43, 0.671, 6.155], [8.561, 4.646, 5.399], [5.288, 13.774, 13.867], [1.842, 12.552, 11.796], [1.386, 4.01, 12.663], [9.761, 13.906, 1.145], [7.094, 8.213, 4.279], [4.383, 5.339, 6.118], [3.175, 9.504, 12.341], [12.931, 9.118, 7.125], [7.48, 11.139, 1.77], [2.488, 3.292, 8.547], [12.778, 2.367, 0.078], [4.666, 6.066, 10.584], [14.311, 9.864, 3.131], [1.818, 1.44, 5.376], [8.806, 1.396, 12.826], [8.585, 5.681, 13.171], [14.143, 13.475, 2.569], [12.177, 4.576, 11.84], [7.591, 6.908, 8.791], [12.81, 2.986, 4.518], [11.019, 8.658, 10.945], [14.18, 12.667, 8.72], [11.845, 6.814, 4.003], [5.521, 10.907, 10.15], [3.062, 4.018, 2.45], [12.85, 13.669, 12.876], [2.008, 8.303, 8.297], [1.114, 0.575, 11.519], [14.562, 5.801, 1.277], [11.279, 10.538, 1.053], [10.469, 10.73, 4.566], [5.471, 14.674, 2.781], [3.801, 14.076, 8.641], [12.924, 2.188, 8.401], [13.063, 13.733, 5.594], [3.164, 11.471, 1.262], [10.966, 6.582, 0.001]]}}, "run_times": ["melt and quench on a learned NEP in LAMMPS, and an anneal on PET-MAD-S 1.6, 6 runs (100 atoms): 1,448 to 1,961 s each on 4 vCPUs (AMD EPYC).", "r²SCAN+rVV10 relaxation in VASP, 6 runs (100 atoms): 581 to 2,192 s each on 16 vCPUs (AMD EPYC, Intel Xeon).", "r²SCAN response to a field in VASP, with no result, 3 runs: 108 to 142 s each on 16 vCPUs (AMD EPYC, Intel Xeon).", "r²SCAN+rVV10 elastic constants in VASP, 6 runs (100 atoms): 689 to 1,917 s each on 16 vCPUs (AMD EPYC, Intel Xeon).", "HSE06 levels in VASP, 4 runs (100 atoms): 178 to 356 s each on 16 vCPUs (AMD EPYC).", "r²SCAN optical spectrum in VASP, 4 runs (100 atoms): 673 to 892 s each on 16 vCPUs (AMD EPYC).", "r²SCAN response to a field in VASP (100 atoms): 4,332 s on 16 vCPUs (AMD EPYC).", "r²SCAN+rVV10 force constants in VASP (100 atoms): 734 s on 16 vCPUs (Intel Xeon)."]}